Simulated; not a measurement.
{"formula": "Y2Rh3Ir2B4", "space_group": "Fmmm", "property": "optical response and colour of a metal", "method": {"name": "r²SCAN", "program": "dft", "known_error": "In our tests on 21 metals, its reflectance near 633 nm missed the measured one by 4 percentage points in the median, but by 19 to 28 in copper, TiN and AuAl₂, and in an earlier test by 38 in VN."}, "notes": ["The spectrum is that of independent particles, without local fields or spin–orbit coupling. The free electrons' damping isn't calculated, but taken as 0.1 eV. The transitions between bands are smeared by 0.1 eV, and their lifetimes, which would smooth peaks and dips, are left out.", "A reflectance is a flat surface's at normal incidence, and the colour is that of its mirror reflection in daylight. They and ε are means over polarisations. The film is free-standing and has that mean ε, and the sunlight is AM1.5G. The sphere is far smaller than the wavelength, and a value for a range is a mean over photon energy.", "The lowest plasmon is taken as the first energy at which ε₁ rises through zero with an ε₂ under 2, or under 5 if that zero is sharp. The strongest peak of energy loss can lie far higher. Over 8 eV ε₁ often grazes zero, so the plasmon can be many eV wide, and another zero could have counted. Its energy hasn't been tested against measurement."], "structure": {"cell": {"a": 5.444, "b": 9.714, "c": 11.333}, "sites": [["Y", "8i", 0, 0, 0.3585], ["Rh", "4a", 0, 0, 0], ["Rh", "8e", 0.25, 0.25, 0], ["Ir", "8f", 0.25, 0.25, 0.25], ["B", "16m", 0, 0.1548, 0.1336]], "relaxed_in": "r²SCAN", "starting_structure": "a calculated one from the Open Quantum Materials Database"}, "values": {"unscreened_plasma_energy_of_free_electrons_eV": 3.11, "least_unscreened_plasma_energy_over_polarisations_eV": 2.49, "polarisation_of_plasmon_and_onset": "along b", "lowest_plasmon_eV": 14.23, "interband_onset_eV": null, "reflectance_percent": {"450 nm": 42, "550 nm": 52, "633 nm": 54, "650 nm": 55}, "permittivity_at_633_nm": {"ε1": 1.0, "ε2": 21}, "interband_ε2": {"0.5 eV": 26, "0.75 eV": 31, "1 eV": 27, "1.25 eV": 24, "1.5 eV": 23, "2 eV": 20, "3 eV": 9.9, "5 eV": 9.6}, "colour_CIELAB": {"L*": 77, "a*": -2, "b*": 10, "C*": 10}, "sunlight_absorbed_by_an_opaque_piece_percent": 48, "daylight_through_a_10_nm_film_percent": 25, "width_of_hyperbolic_range_eV": 0.0, "absorption_of_a_small_sphere_in_water_um2_per_um3": {"400 to 700 nm": 17, "700 to 1350 nm": 4.6}, "mean_interband_ε2_from_800_to_2500_nm": 27}, "ground_state": {"method": "r²SCAN", "program": "dft", "energy_above_hull_meV_per_atom": 2, "magnetic_order": "none"}, "notes_on_the_results": {"notes": ["The free electrons' plasma energy is 3.11 eV (2.5 along a, 3.5 along b and 3.2 along c). The plasmon is given for light polarised along b, where the crystal conducts best. That polarisation's ε₁ first rises through zero at 0.48 eV, but with an ε₂ of 50 that is too damped to count as a plasmon. The lowest zero that is sharp, or has little loss, is the plasmon at 14.23 eV.", "Up to 8 eV, the mean ε₂ of the transitions between bands has local peaks of 32 at 0.7 eV and 28 at 1.7 eV. For light polarised along b, the ε₂ of the transitions between bands is already over 1 at 0.3 eV, the lowest energy that is looked at, so no onset is given. A clear window, in which it stays under 1 just above the plasmon, is looked for only where the plasmon lies under 5 eV.", "At 633 nm, by axis, ε is 1.8 + 15i along a, −4.0 + 18i along b and 5.2 + 28i along c. Depending on the polarisation, it reflects 47% along a, 57% along b and 57% along c, a contrast of 10 points.", "The absorption of a small sphere of it in water has no strong, clear peak between 0.5 and 5 eV, but rises to 40 μm² per μm³ by 5 eV. The sphere's plasmon needs ε₁ near −3.5 and a small ε₂.", "From 5.94 eV to 8 eV, the highest that is looked at, ε₁ is negative for one polarisation and positive for another, and that is the widest of several such stretches. But to count as hyperbolic it has to be larger in size than ε₂ in both, and no such range is 0.05 eV wide. Within that stretch it comes nearest at 7.88 eV, where ε is 1.1 + 6.3i along a, −0.59 + 7.7i along b and −1.3 + 5.8i along c."]}, "run_times": {"this_property": ["r²SCAN single point with independent-particle optics (11 atoms, 8×8×8 k-mesh, 143 bands, k·p interpolation between the k-points): 1.7 min on 4 vCPUs (AMD EPYC)."]}}